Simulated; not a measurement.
{"material": "Si in Ru", "family": "solutes and basal stacking faults in ruthenium and titanium", "design": {"metal": "Ru", "solute": "Si"}, "subject": "A solute's effect on the basal stacking fault I₂ of an hcp metal", "method": "The DFT code: r²SCAN with PAW at 420 eV and Gaussian smearing of 0.2 eV, extrapolated to none. Periodic stacks of six basal layers of four atoms, with and without the intrinsic fault I₂, have their atoms relaxed in a fixed cell, on a mesh of 17×17×6 k-points in Ru and 15×15×6 in Ti. A solute's volume comes from the stress in a crystal of 96 atoms, which the learned potential PET-OMat (for Ru) or PET-MAD (for Ti) relaxes first. V, Cr, Mn, Fe and Co are given a starting spin. If that potential finds that a rattle lowers any stack with the solute, all four start from its rattled minima, on a coarser mesh.", "check_against_measurements": {"summary": "No measured slope was found for any hcp metal, so the checks are on others. Five solutes' slopes in Cu and Ag were off by 60% of their size, and the ratio between two pure fcc metals' faults by about 30%. A sixth slope, of Mg in Al (Kritzinger 1967), whose measured change is within its own error, was missed by 36 mJ/m² for each at.%. The one hcp metal with a measured fault, Co, came out with the wrong sign (−75 mJ/m², against 27, Korner 1983), and so isn't offered.", "properties": {"slope of the stacking-fault energy": {"bar": "unchecked", "least_change_taken_as_resolved": "20 mJ/m² per at.%"}}}, "limits": "All is at 0 K. The solute takes the place of a metal atom and lies at random, so it doesn't gather at the fault, and whether it would dissolve or precipitate isn't tested. Each solute has six images of itself two bond lengths away in its layer, with their spins parallel, and the slope is that between 0 and 4.2 at.%. A solute with spin starts from one state in each cell, and no lower one is sought.", "values": [{"property": "volume that one dissolved atom adds", "value": -1.008, "unit": "Å³"}, {"property": "stacking-fault energy of the pure metal", "value": 702.062, "unit": "mJ/m²"}, {"property": "slope of the stacking-fault energy", "value": -31.349, "unit": "mJ/m² per at.%"}], "report": "Ru is hcp here, with a = 2.704 Å, c = 4.262 Å and a bulk modulus of 339 GPa.\nIn the grain, Si (in place of one Ru, 12 neighbours at 2.64–2.71 Å and the next at 3.78) changes the volume by -1.01 Å³, or -7% of one Ru atom's. The learned potential PET-OMat relaxed that cell, and r²SCAN relaxed it further.\nAt 0 K, the intrinsic stacking fault of pure Ru costs 702.1 mJ/m². With Si as a quarter of the first, second or third layer from the fault, it costs 498.8, 533.9 or 681.7. Their mean, 571.4, stands for a random solution of 4.2 at.%, at that solution's own volume, so each at.% changes the fault's energy by -31.35 mJ/m².\nIn the learned potential PET-OMat a rattle lowers at least one of the stacks with Si, so DFT relaxed all four from that potential's rattled minima. Si ends 0.00 Å from the centre of its neighbours with no fault, and 0.03, 0.01 and 0.00 Å with one.", "cells": [{"cell": "clean grain", "k_mesh": [5, 5, 5], "energy_eV": -565507.420461315, "stress_GPa": [[-0.1759, 0.0, -0.0], [0.0, -0.1759, -0.0], [-0.0, -0.0, -0.1115]], "total_site_moment_bohr_magnetons": 0.0, "start_made_by": "the ideal lattice", "start_angstrom": {"symbols": ["Ru", "Ru", "Ru", "Ru", "Ru", "Ru", "Ru", "Ru", "Ru", "Ru", "Ru", "Ru", "Ru", "Ru", "Ru", "Ru", "Ru", "Ru", "Ru", "Ru", "Ru", "Ru", "Ru", "Ru", "Ru", "Ru", "Ru", "Ru", "Ru", "Ru", "Ru", "Ru", "Ru", "Ru", "Ru", "Ru", "Ru", "Ru", "Ru", "Ru", "Ru", "Ru", "Ru", "Ru", "Ru", "Ru", "Ru", "Ru", "Ru", "Ru", "Ru", "Ru", "Ru", "Ru", "Ru", "Ru", "Ru", "Ru", "Ru", "Ru", "Ru", "Ru", "Ru", "Ru", "Ru", "Ru", "Ru", "Ru", "Ru", "Ru", "Ru", "Ru", "Ru", "Ru", "Ru", "Ru", "Ru", "Ru", "Ru", "Ru", "Ru", "Ru", "Ru", "Ru", "Ru", "Ru", "Ru", "Ru", "Ru", "Ru", "Ru", "Ru", "Ru", "Ru", "Ru", "Ru"], "cell": [[10.8148, 0.0, 0.0], [-5.4074, 9.365892, 0.0], [0.0, 0.0, 12.7848]], "positions": [[0.0, 0.0, 0.0], [0.0, 1.560982, 2.1308], [0.0, 0.0, 4.2616], [0.0, 1.560982, 6.3924], [0.0, 0.0, 8.5232], [0.0, 1.560982, 10.654], [-1.35185, 2.341473, 0.0], [-1.35185, 3.902455, 2.1308], [-1.35185, 2.341473, 4.2616], [-1.35185, 3.902455, 6.3924], [-1.35185, 2.341473, 8.5232], [-1.35185, 3.902455, 10.654], [-2.7037, 4.682946, 0.0], [-2.7037, 6.243928, 2.1308], [-2.7037, 4.682946, 4.2616], [-2.7037, 6.243928, 6.3924], [-2.7037, 4.682946, 8.5232], [-2.7037, 6.243928, 10.654], [-4.05555, 7.024419, 0.0], [-4.05555, 8.585401, 2.1308], [-4.05555, 7.024419, 4.2616], [-4.05555, 8.585401, 6.3924], [-4.05555, 7.024419, 8.5232], [-4.05555, 8.585401, 10.654], [2.7037, 0.0, 0.0], [2.7037, 1.560982, 2.1308], [2.7037, 0.0, 4.2616], [2.7037, 1.560982, 6.3924], [2.7037, 0.0, 8.5232], [2.7037, 1.560982, 10.654], [1.35185, 2.341473, 0.0], [1.35185, 3.902455, 2.1308], [1.35185, 2.341473, 4.2616], [1.35185, 3.902455, 6.3924], [1.35185, 2.341473, 8.5232], [1.35185, 3.902455, 10.654], [0.0, 4.682946, 0.0], [0.0, 6.243928, 2.1308], [0.0, 4.682946, 4.2616], [0.0, 6.243928, 6.3924], [0.0, 4.682946, 8.5232], [0.0, 6.243928, 10.654], [-1.35185, 7.024419, 0.0], [-1.35185, 8.585401, 2.1308], [-1.35185, 7.024419, 4.2616], [-1.35185, 8.585401, 6.3924], [-1.35185, 7.024419, 8.5232], [-1.35185, 8.585401, 10.654], [5.4074, 0.0, 0.0], [5.4074, 1.560982, 2.1308], [5.4074, 0.0, 4.2616], [5.4074, 1.560982, 6.3924], [5.4074, 0.0, 8.5232], [5.4074, 1.560982, 10.654], [4.05555, 2.341473, 0.0], [4.05555, 3.902455, 2.1308], [4.05555, 2.341473, 4.2616], [4.05555, 3.902455, 6.3924], [4.05555, 2.341473, 8.5232], [4.05555, 3.902455, 10.654], [2.7037, 4.682946, 0.0], [2.7037, 6.243928, 2.1308], [2.7037, 4.682946, 4.2616], [2.7037, 6.243928, 6.3924], [2.7037, 4.682946, 8.5232], [2.7037, 6.243928, 10.654], [1.35185, 7.024419, 0.0], [1.35185, 8.585401, 2.1308], [1.35185, 7.024419, 4.2616], [1.35185, 8.585401, 6.3924], [1.35185, 7.024419, 8.5232], [1.35185, 8.585401, 10.654], [8.1111, 0.0, 0.0], [8.1111, 1.560982, 2.1308], [8.1111, 0.0, 4.2616], [8.1111, 1.560982, 6.3924], [8.1111, 0.0, 8.5232], [8.1111, 1.560982, 10.654], [6.75925, 2.341473, 0.0], [6.75925, 3.902455, 2.1308], [6.75925, 2.341473, 4.2616], [6.75925, 3.902455, 6.3924], [6.75925, 2.341473, 8.5232], [6.75925, 3.902455, 10.654], [5.4074, 4.682946, 0.0], [5.4074, 6.243928, 2.1308], [5.4074, 4.682946, 4.2616], [5.4074, 6.243928, 6.3924], [5.4074, 4.682946, 8.5232], [5.4074, 6.243928, 10.654], [4.05555, 7.024419, 0.0], [4.05555, 8.585401, 2.1308], [4.05555, 7.024419, 4.2616], [4.05555, 8.585401, 6.3924], [4.05555, 7.024419, 8.5232], [4.05555, 8.585401, 10.654]]}, "relaxed_by_dft_angstrom": {"symbols": ["Ru", "Ru", "Ru", "Ru", "Ru", "Ru", "Ru", "Ru", "Ru", "Ru", "Ru", "Ru", "Ru", "Ru", "Ru", "Ru", "Ru", "Ru", "Ru", "Ru", "Ru", "Ru", "Ru", "Ru", "Ru", "Ru", "Ru", "Ru", "Ru", "Ru", "Ru", "Ru", "Ru", "Ru", "Ru", "Ru", "Ru", "Ru", "Ru", "Ru", "Ru", "Ru", "Ru", "Ru", "Ru", "Ru", "Ru", "Ru", "Ru", "Ru", "Ru", "Ru", "Ru", "Ru", "Ru", "Ru", "Ru", "Ru", "Ru", "Ru", "Ru", "Ru", "Ru", "Ru", "Ru", "Ru", "Ru", "Ru", "Ru", "Ru", "Ru", "Ru", "Ru", "Ru", "Ru", "Ru", "Ru", "Ru", "Ru", "Ru", "Ru", "Ru", "Ru", "Ru", "Ru", "Ru", "Ru", "Ru", "Ru", "Ru", "Ru", "Ru", "Ru", "Ru", "Ru", "Ru"], "cell": [[10.8148, 0.0, 0.0], [-5.4074, 9.365892, 0.0], [0.0, 0.0, 12.7848]], "positions": [[-0.0, -0.0, -0.0], [0.0, 1.560982, 2.1308], [-0.0, -0.0, 4.2616], [0.0, 1.560982, 6.3924], [-0.0, -0.0, 8.5232], [0.0, 1.560982, 10.654], [-1.35185, 2.341473, -0.0], [-1.35185, 3.902455, 2.1308], [-1.35185, 2.341473, 4.2616], [-1.35185, 3.902455, 6.3924], [-1.35185, 2.341473, 8.5232], [-1.35185, 3.902455, 10.654], [-2.7037, 4.682946, -0.0], [-2.7037, 6.243928, 2.1308], [-2.7037, 4.682946, 4.2616], [-2.7037, 6.243928, 6.3924], [-2.7037, 4.682946, 8.5232], [-2.7037, 6.243928, 10.654], [-4.05555, 7.024419, -0.0], [-4.05555, 8.585401, 2.1308], [-4.05555, 7.024419, 4.2616], [-4.05555, 8.585401, 6.3924], [-4.05555, 7.024419, 8.5232], [-4.05555, 8.585401, 10.654], [2.7037, -0.0, -0.0], [2.7037, 1.560982, 2.1308], [2.7037, -0.0, 4.2616], [2.7037, 1.560982, 6.3924], [2.7037, -0.0, 8.5232], [2.7037, 1.560982, 10.654], [1.35185, 2.341473, -0.0], [1.35185, 3.902455, 2.1308], [1.35185, 2.341473, 4.2616], [1.35185, 3.902455, 6.3924], [1.35185, 2.341473, 8.5232], [1.35185, 3.902455, 10.654], [-0.0, 4.682946, -0.0], [0.0, 6.243928, 2.1308], [-0.0, 4.682946, 4.2616], [0.0, 6.243928, 6.3924], [-0.0, 4.682946, 8.5232], [0.0, 6.243928, 10.654], [-1.35185, 7.024419, -0.0], [-1.35185, 8.585401, 2.1308], [-1.35185, 7.024419, 4.2616], [-1.35185, 8.585401, 6.3924], [-1.35185, 7.024419, 8.5232], [-1.35185, 8.585401, 10.654], [5.4074, -0.0, -0.0], [5.4074, 1.560982, 2.1308], [5.4074, -0.0, 4.2616], [5.4074, 1.560982, 6.3924], [5.4074, -0.0, 8.5232], [5.4074, 1.560982, 10.654], [4.05555, 2.341473, -0.0], [4.05555, 3.902455, 2.1308], [4.05555, 2.341473, 4.2616], [4.05555, 3.902455, 6.3924], [4.05555, 2.341473, 8.5232], [4.05555, 3.902455, 10.654], [2.7037, 4.682946, -0.0], [2.7037, 6.243928, 2.1308], [2.7037, 4.682946, 4.2616], [2.7037, 6.243928, 6.3924], [2.7037, 4.682946, 8.5232], [2.7037, 6.243928, 10.654], [1.35185, 7.024419, -0.0], [1.35185, 8.585401, 2.1308], [1.35185, 7.024419, 4.2616], [1.35185, 8.585401, 6.3924], [1.35185, 7.024419, 8.5232], [1.35185, 8.585401, 10.654], [8.1111, -0.0, -0.0], [8.1111, 1.560982, 2.1308], [8.1111, -0.0, 4.2616], [8.1111, 1.560982, 6.3924], [8.1111, -0.0, 8.5232], [8.1111, 1.560982, 10.654], [6.75925, 2.341473, -0.0], [6.75925, 3.902455, 2.1308], [6.75925, 2.341473, 4.2616], [6.75925, 3.902455, 6.3924], [6.75925, 2.341473, 8.5232], [6.75925, 3.902455, 10.654], [5.4074, 4.682946, -0.0], [5.4074, 6.243928, 2.1308], [5.4074, 4.682946, 4.2616], [5.4074, 6.243928, 6.3924], [5.4074, 4.682946, 8.5232], [5.4074, 6.243928, 10.654], [4.05555, 7.024419, -0.0], [4.05555, 8.585401, 2.1308], [4.05555, 7.024419, 4.2616], [4.05555, 8.585401, 6.3924], [4.05555, 7.024419, 8.5232], [4.05555, 8.585401, 10.654]]}}, {"cell": "grain with one Si", "site": "in place of one Ru, 12 neighbours at 2.64–2.71 Å and the next at 3.78", "energy_from_the_grain_eV": 0.0, "k_mesh": [5, 5, 5], "energy_eV": -560256.2753929758, "stress_GPa": [[0.1498, -0.0, -0.0], [-0.0, 0.1498, -0.0], [-0.0, -0.0, 0.0282]], "total_site_moment_bohr_magnetons": 0.0, "start_made_by": "relaxation in the learned potential PET-OMat", "start_angstrom": {"symbols": ["Si", "Ru", "Ru", "Ru", "Ru", "Ru", "Ru", "Ru", "Ru", "Ru", "Ru", "Ru", "Ru", "Ru", "Ru", "Ru", "Ru", "Ru", "Ru", "Ru", "Ru", "Ru", "Ru", "Ru", "Ru", "Ru", "Ru", "Ru", "Ru", "Ru", "Ru", "Ru", "Ru", "Ru", "Ru", "Ru", "Ru", "Ru", "Ru", "Ru", "Ru", "Ru", "Ru", "Ru", "Ru", "Ru", "Ru", "Ru", "Ru", "Ru", "Ru", "Ru", "Ru", "Ru", "Ru", "Ru", "Ru", "Ru", "Ru", "Ru", "Ru", "Ru", "Ru", "Ru", "Ru", "Ru", "Ru", "Ru", "Ru", "Ru", "Ru", "Ru", "Ru", "Ru", "Ru", "Ru", "Ru", "Ru", "Ru", "Ru", "Ru", "Ru", "Ru", "Ru", "Ru", "Ru", "Ru", "Ru", "Ru", "Ru", "Ru", "Ru", "Ru", "Ru", "Ru", "Ru"], "cell": [[10.8148, 0.0, 0.0], [-5.4074, 9.365892, 0.0], [0.0, 0.0, 12.7848]], "positions": [[0.000944, 0.003896, 0.004883], [0.000944, 1.55488, 2.137617], [0.000944, 0.003896, 4.252228], [0.000944, 1.561437, 6.397283], [0.000944, 0.003896, 8.542339], [0.000944, 1.55488, 10.656949], [-1.367566, 2.347409, 0.004883], [-1.349877, 3.906866, 2.136581], [-1.351023, 2.345264, 4.26808], [-1.35107, 3.907133, 6.397283], [-1.351023, 2.345264, 8.526486], [-1.349877, 3.906866, 10.657986], [-2.700239, 4.688295, 0.004883], [-2.701796, 6.248458, 2.136581], [-2.702306, 4.687102, 4.265699], [-2.702161, 6.247291, 6.397283], [-2.702306, 4.687102, 8.528867], [-2.701796, 6.248458, 10.657986], [-4.06117, 7.012867, 0.004883], [-4.063265, 8.594297, 2.137617], [-4.054756, 7.028267, 4.26808], [-4.057586, 8.591018, 6.397283], [-4.054756, 7.028267, 8.526486], [-4.063265, 8.594297, 10.656949], [2.714741, 0.017305, 0.004883], [2.703558, 1.564252, 2.136712], [2.704611, 0.004051, 4.26808], [2.702638, 1.56372, 6.397283], [2.704611, 0.004051, 8.526486], [2.703558, 1.564252, 10.657854], [1.369455, 2.347409, 0.004883], [1.351766, 3.906866, 2.136581], [1.352911, 2.345264, 4.26808], [1.352959, 3.907133, 6.397283], [1.352911, 2.345264, 8.526486], [1.351766, 3.906866, 10.657986], [0.000944, 4.686103, 0.004883], [0.000944, 6.247824, 2.134809], [0.000944, 4.687256, 4.266075], [0.000944, 6.247824, 6.397283], [0.000944, 4.687256, 8.528492], [0.000944, 6.247824, 10.659757], [-1.351546, 7.028685, 0.004883], [-1.350975, 8.58815, 2.136581], [-1.350548, 7.028109, 4.266075], [-1.350147, 8.589049, 6.397283], [-1.350548, 7.028109, 8.528492], [-1.350975, 8.58815, 10.657986], [5.408344, 0.000991, 0.004883], [5.408344, 1.565549, 2.136775], [5.408344, 0.003377, 4.265699], [5.408344, 1.56453, 6.397283], [5.408344, 0.003377, 8.528867], [5.408344, 1.565549, 10.657791], [4.054516, 2.344227, 0.004883], [4.057075, 3.906016, 2.136775], [4.055119, 2.344576, 4.266109], [4.056193, 3.906525, 6.397283], [4.055119, 2.344576, 8.528457], [4.057075, 3.906016, 10.657791], [2.702128, 4.688295, 0.004883], [2.703685, 6.248458, 2.136581], [2.704195, 4.687102, 4.265699], [2.70405, 6.247291, 6.397283], [2.704195, 4.687102, 8.528867], [2.703685, 6.248458, 10.657986], [1.353434, 7.028685, 0.004883], [1.352863, 8.58815, 2.136581], [1.352436, 7.028109, 4.266075], [1.352035, 8.589049, 6.397283], [1.352436, 7.028109, 8.528492], [1.352863, 8.58815, 10.657986], [8.101948, 0.017305, 0.004883], [8.11313, 1.564252, 2.136712], [8.112077, 0.004051, 4.26808], [8.11405, 1.56372, 6.397283], [8.112077, 0.004051, 8.526486], [8.11313, 1.564252, 10.657854], [6.762173, 2.344227, 0.004883], [6.759613, 3.906016, 2.136775], [6.761569, 2.344576, 4.266109], [6.760496, 3.906525, 6.397283], [6.761569, 2.344576, 8.528457], [6.759613, 3.906016, 10.657791], [5.408344, 4.689127, 0.004883], [5.408344, 6.249078, 2.136712], [5.408344, 4.68843, 4.266109], [5.408344, 6.250141, 6.397283], [5.408344, 4.68843, 8.528457], [5.408344, 6.249078, 10.657854], [4.063058, 7.012867, 0.004883], [4.065153, 8.594297, 2.137617], [4.056644, 7.028267, 4.26808], [4.059474, 8.591018, 6.397283], [4.056644, 7.028267, 8.526486], [4.065153, 8.594297, 10.656949]]}, "relaxed_by_dft_angstrom": {"symbols": ["Si", "Ru", "Ru", "Ru", "Ru", "Ru", "Ru", "Ru", "Ru", "Ru", "Ru", "Ru", "Ru", "Ru", "Ru", "Ru", "Ru", "Ru", "Ru", "Ru", "Ru", "Ru", "Ru", "Ru", "Ru", "Ru", "Ru", "Ru", "Ru", "Ru", "Ru", "Ru", "Ru", "Ru", "Ru", "Ru", "Ru", "Ru", "Ru", "Ru", "Ru", "Ru", "Ru", "Ru", "Ru", "Ru", "Ru", "Ru", "Ru", "Ru", "Ru", "Ru", "Ru", "Ru", "Ru", "Ru", "Ru", "Ru", "Ru", "Ru", "Ru", "Ru", "Ru", "Ru", "Ru", "Ru", "Ru", "Ru", "Ru", "Ru", "Ru", "Ru", "Ru", "Ru", "Ru", "Ru", "Ru", "Ru", "Ru", "Ru", "Ru", "Ru", "Ru", "Ru", "Ru", "Ru", "Ru", "Ru", "Ru", "Ru", "Ru", "Ru", "Ru", "Ru", "Ru", "Ru"], "cell": [[10.8148, 0.0, 0.0], [-5.4074, 9.365892, 0.0], [0.0, 0.0, 12.7848]], "positions": [[0.000944, 0.003896, 0.004883], [0.000944, 1.556847, 2.139919], [0.000944, 0.003896, 4.254235], [0.000944, 1.562071, 6.397283], [0.000944, 0.003896, 8.540331], [0.000944, 1.556847, 10.654647], [-1.366597, 2.345918, 0.004883], [-1.351852, 3.906135, 2.136646], [-1.352661, 2.34642, 4.268008], [-1.352423, 3.90684, 6.397283], [-1.352661, 2.34642, 8.526559], [-1.351852, 3.906135, 10.65792], [-2.701605, 4.687507, 0.004883], [-2.703417, 6.247114, 2.136646], [-2.70269, 4.68688, 4.26877], [-2.703092, 6.246266, 6.397283], [-2.70269, 4.68688, 8.525796], [-2.703417, 6.247114, 10.65792], [-4.061977, 7.014452, 0.004883], [-4.061561, 8.593313, 2.139919], [-4.054573, 7.02627, 4.268008], [-4.057037, 8.590701, 6.397283], [-4.054573, 7.02627, 8.526559], [-4.061561, 8.593313, 10.654647], [2.712965, 0.017211, 0.004883], [2.707447, 1.566497, 2.137382], [2.706432, 0.004891, 4.268008], [2.701879, 1.563282, 6.397283], [2.706432, 0.004891, 8.526559], [2.707447, 1.566497, 10.657184], [1.368486, 2.345918, 0.004883], [1.35374, 3.906135, 2.136646], [1.354549, 2.34642, 4.268008], [1.354311, 3.90684, 6.397283], [1.354549, 2.34642, 8.526559], [1.35374, 3.906135, 10.65792], [0.000944, 4.68495, 0.004883], [0.000944, 6.247824, 2.136016], [0.000944, 4.686542, 4.265086], [0.000944, 6.247824, 6.397283], [0.000944, 4.686542, 8.52948], [0.000944, 6.247824, 10.65855], [-1.352545, 7.029262, 0.004883], [-1.350621, 8.590225, 2.136646], [-1.351166, 7.028466, 4.265086], [-1.349724, 8.590367, 6.397283], [-1.351166, 7.028466, 8.52948], [-1.350621, 8.590225, 10.65792], [5.408344, 0.002568, 0.004883], [5.408344, 1.564336, 2.138366], [5.408344, 0.003821, 4.26877], [5.408344, 1.565121, 6.397283], [5.408344, 0.003821, 8.525796], [5.408344, 1.564336, 10.6562], [4.052896, 2.343292, 0.004883], [4.056024, 3.906623, 2.138366], [4.053666, 2.343737, 4.265223], [4.056704, 3.90623, 6.397283], [4.053666, 2.343737, 8.529343], [4.056024, 3.906623, 10.6562], [2.703493, 4.687507, 0.004883], [2.705305, 6.247114, 2.136646], [2.704579, 4.68688, 4.26877], [2.70498, 6.246266, 6.397283], [2.704579, 4.68688, 8.525796], [2.705305, 6.247114, 10.65792], [1.354433, 7.029262, 0.004883], [1.352509, 8.590225, 2.136646], [1.353055, 7.028466, 4.265086], [1.351612, 8.590367, 6.397283], [1.353055, 7.028466, 8.52948], [1.352509, 8.590225, 10.65792], [8.103723, 0.017211, 0.004883], [8.109241, 1.566497, 2.137382], [8.110257, 0.004891, 4.268008], [8.114809, 1.563282, 6.397283], [8.110257, 0.004891, 8.526559], [8.109241, 1.566497, 10.657184], [6.763792, 2.343292, 0.004883], [6.760664, 3.906623, 2.138366], [6.763022, 2.343737, 4.265223], [6.759984, 3.90623, 6.397283], [6.763022, 2.343737, 8.529343], [6.760664, 3.906623, 10.6562], [5.408344, 4.690997, 0.004883], [5.408344, 6.244588, 2.137382], [5.408344, 4.690108, 4.265223], [5.408344, 6.251017, 6.397283], [5.408344, 4.690108, 8.529343], [5.408344, 6.244588, 10.657184], [4.063865, 7.014452, 0.004883], [4.063449, 8.593313, 2.139919], [4.056462, 7.02627, 4.268008], [4.058925, 8.590701, 6.397283], [4.056462, 7.02627, 8.526559], [4.063449, 8.593313, 10.654647]]}}, {"cell": "close-packed stack, pure, with no fault", "k_mesh": [17, 17, 6], "energy_eV": -141376.86864928063, "stress_GPa": [[-0.0061, -0.0, -0.0], [-0.0, -0.0061, 0.0], [-0.0, 0.0, -0.0593]], "total_site_moment_bohr_magnetons": 0.0, "start_made_by": "the ideal lattice", "start_angstrom": {"symbols": ["Ru", "Ru", "Ru", "Ru", "Ru", "Ru", "Ru", "Ru", "Ru", "Ru", "Ru", "Ru", "Ru", "Ru", "Ru", "Ru", "Ru", "Ru", "Ru", "Ru", "Ru", "Ru", "Ru", "Ru"], "cell": [[5.408, 0.0, 0.0], [2.704, 4.683465, 0.0], [0.0, 0.0, 12.786]], "positions": [[0.0, 0.0, 0.0], [6.76, 3.902888, 2.131], [1.352, 2.341733, 0.0], [5.408, 1.561155, 2.131], [2.704, 0.0, 0.0], [4.056, 3.902888, 2.131], [4.056, 2.341733, 0.0], [2.704, 1.561155, 2.131], [0.0, 0.0, 4.262], [6.76, 3.902888, 6.393], [1.352, 2.341733, 4.262], [5.408, 1.561155, 6.393], [2.704, 0.0, 4.262], [4.056, 3.902888, 6.393], [4.056, 2.341733, 4.262], [2.704, 1.561155, 6.393], [0.0, 0.0, 8.524], [6.76, 3.902888, 10.655], [1.352, 2.341733, 8.524], [5.408, 1.561155, 10.655], [2.704, 0.0, 8.524], [4.056, 3.902888, 10.655], [4.056, 2.341733, 8.524], [2.704, 1.561155, 10.655]]}, "relaxed_by_dft_angstrom": {"symbols": ["Ru", "Ru", "Ru", "Ru", "Ru", "Ru", "Ru", "Ru", "Ru", "Ru", "Ru", "Ru", "Ru", "Ru", "Ru", "Ru", "Ru", "Ru", "Ru", "Ru", "Ru", "Ru", "Ru", "Ru"], "cell": [[5.408, 0.0, 0.0], [2.704, 4.683465, 0.0], [0.0, 0.0, 12.786]], "positions": [[-0.0, 0.0, -0.0], [6.76, 3.902888, 2.131], [1.352, 2.341733, -0.0], [5.408, 1.561155, 2.131], [2.704, 0.0, -0.0], [4.056, 3.902888, 2.131], [4.056, 2.341733, -0.0], [2.704, 1.561155, 2.131], [-0.0, 0.0, 4.262], [6.76, 3.902888, 6.393], [1.352, 2.341733, 4.262], [5.408, 1.561155, 6.393], [2.704, 0.0, 4.262], [4.056, 3.902888, 6.393], [4.056, 2.341733, 4.262], [2.704, 1.561155, 6.393], [-0.0, 0.0, 8.524], [6.76, 3.902888, 10.655], [1.352, 2.341733, 8.524], [5.408, 1.561155, 10.655], [2.704, 0.0, 8.524], [4.056, 3.902888, 10.655], [4.056, 2.341733, 8.524], [2.704, 1.561155, 10.655]]}}, {"cell": "close-packed stack, pure, with a fault", "k_mesh": [17, 17, 6], "energy_eV": -141375.7587891387, "stress_GPa": [[0.8181, -0.0008, 0.0001], [-0.0008, 0.8171, -0.0001], [0.0001, -0.0001, -4.6224]], "total_site_moment_bohr_magnetons": 0.0, "start_made_by": "the ideal lattice", "start_angstrom": {"symbols": ["Ru", "Ru", "Ru", "Ru", "Ru", "Ru", "Ru", "Ru", "Ru", "Ru", "Ru", "Ru", "Ru", "Ru", "Ru", "Ru", "Ru", "Ru", "Ru", "Ru", "Ru", "Ru", "Ru", "Ru"], "cell": [[5.408, 0.0, 0.0], [2.704, 4.683465, 0.0], [-1.352, 0.780578, 12.786]], "positions": [[0.0, 0.0, 0.0], [6.76, 3.902888, 2.131], [1.352, 2.341733, 0.0], [5.408, 1.561155, 2.131], [2.704, 0.0, 0.0], [4.056, 3.902888, 2.131], [4.056, 2.341733, 0.0], [2.704, 1.561155, 2.131], [2.704, 4.683465, 4.262], [1.352, 3.902888, 6.393], [1.352, 2.341733, 4.262], [0.0, 1.561155, 6.393], [5.408, 4.683465, 4.262], [4.056, 3.902888, 6.393], [4.056, 2.341733, 4.262], [2.704, 1.561155, 6.393], [2.704, 4.683465, 8.524], [1.352, 3.902888, 10.655], [1.352, 2.341733, 8.524], [0.0, 1.561155, 10.655], [5.408, 4.683465, 8.524], [4.056, 3.902888, 10.655], [4.056, 2.341733, 8.524], [2.704, 1.561155, 10.655]]}, "relaxed_by_dft_angstrom": {"symbols": ["Ru", "Ru", "Ru", "Ru", "Ru", "Ru", "Ru", "Ru", "Ru", "Ru", "Ru", "Ru", "Ru", "Ru", "Ru", "Ru", "Ru", "Ru", "Ru", "Ru", "Ru", "Ru", "Ru", "Ru"], "cell": [[5.408, 0.0, 0.0], [2.704, 4.683465, 0.0], [-1.352, 0.780578, 12.786]], "positions": [[3.4e-05, -2e-05, 0.042559], [6.760016, 3.902878, 2.158645], [1.352034, 2.341713, 0.042559], [5.408016, 1.561146, 2.158645], [2.704034, -2e-05, 0.042559], [4.056016, 3.902878, 2.158645], [4.056034, 2.341713, 0.042559], [2.704016, 1.561146, 2.158645], [2.704011, 4.683459, 4.260442], [1.351989, 3.902894, 6.394558], [1.352011, 2.341726, 4.260442], [-1.1e-05, 1.561162, 6.394558], [5.408011, 4.683459, 4.260442], [4.055989, 3.902894, 6.394558], [4.056011, 2.341726, 4.260442], [2.703989, 1.561162, 6.394558], [2.703984, 4.683475, 8.496355], [1.351966, 3.902908, 10.612441], [1.351984, 2.341742, 8.496355], [-3.4e-05, 1.561175, 10.612441], [5.407984, 4.683475, 8.496355], [4.055966, 3.902908, 10.612441], [4.055984, 2.341742, 8.496355], [2.703966, 1.561175, 10.612441]]}}, {"cell": "close-packed stack, one Si, with no fault", "k_mesh": [13, 13, 5], "energy_eV": -136125.56747239325, "stress_GPa": [[-0.0778, 0.0, -0.0], [0.0, -0.0778, -0.0], [-0.0, -0.0, -0.1706]], "total_site_moment_bohr_magnetons": 0.0, "start_made_by": "relaxation in the learned potential PET-OMat", "start_angstrom": {"symbols": ["Si", "Ru", "Ru", "Ru", "Ru", "Ru", "Ru", "Ru", "Ru", "Ru", "Ru", "Ru", "Ru", "Ru", "Ru", "Ru", "Ru", "Ru", "Ru", "Ru", "Ru", "Ru", "Ru", "Ru"], "cell": [[5.402, 0.0, 0.0], [2.701, 4.678269, 0.0], [0.0, 0.0, 12.771]], "positions": [[0.005126, 0.016424, -0.022751], [6.763765, 3.918526, 2.10864], [1.379421, 2.34182, -0.022751], [5.407126, 1.568758, 2.10864], [2.706126, 0.0439, -0.022751], [4.050486, 3.918526, 2.10864], [4.03283, 2.34182, -0.022751], [2.706126, 1.575847, 2.106109], [0.005126, 0.016424, 4.219456], [6.761572, 3.91726, 6.362749], [1.357017, 2.354755, 4.236422], [5.407126, 1.57129, 6.362749], [2.706126, 0.018031, 4.236422], [4.052679, 3.91726, 6.362749], [4.055234, 2.354755, 4.236422], [2.706126, 1.575847, 6.362749], [0.005126, 0.016424, 8.506042], [6.763765, 3.918526, 10.616858], [1.357017, 2.354755, 8.489076], [5.407126, 1.568758, 10.616858], [2.706126, 0.018031, 8.489076], [4.050486, 3.918526, 10.616858], [4.055234, 2.354755, 8.489076], [2.706126, 1.575847, 10.619389]]}, "relaxed_by_dft_angstrom": {"symbols": ["Si", "Ru", "Ru", "Ru", "Ru", "Ru", "Ru", "Ru", "Ru", "Ru", "Ru", "Ru", "Ru", "Ru", "Ru", "Ru", "Ru", "Ru", "Ru", "Ru", "Ru", "Ru", "Ru", "Ru"], "cell": [[5.402, 0.0, 0.0], [2.701, 4.678269, 0.0], [0.0, 0.0, 12.771]], "positions": [[0.005126, 0.016424, -0.022751], [6.768376, 3.921188, 2.103797], [1.378498, 2.342353, -0.022751], [5.407126, 1.563433, 2.103797], [2.706126, 0.042835, -0.022751], [4.045875, 3.921188, 2.103797], [4.033753, 2.342353, -0.022751], [2.706126, 1.575847, 2.103503], [0.005126, 0.016424, 4.227795], [6.762146, 3.917591, 6.362749], [1.360957, 2.35248, 4.233577], [5.407126, 1.570627, 6.362749], [2.706126, 0.02258, 4.233577], [4.052105, 3.917591, 6.362749], [4.051294, 2.35248, 4.233577], [2.706126, 1.575847, 6.362749], [0.005126, 0.016424, 8.497703], [6.768376, 3.921188, 10.621701], [1.360957, 2.35248, 8.491921], [5.407126, 1.563433, 10.621701], [2.706126, 0.02258, 8.491921], [4.045875, 3.921188, 10.621701], [4.051294, 2.35248, 8.491921], [2.706126, 1.575847, 10.621995]]}}, {"cell": "close-packed stack, one Si in layer 1 from a fault", "k_mesh": [13, 13, 5], "energy_eV": -136124.78075311088, "stress_GPa": [[0.4796, 0.0087, -0.0219], [0.0087, 0.512, 0.0424], [-0.0219, 0.0424, -4.5909]], "total_site_moment_bohr_magnetons": 0.0, "start_made_by": "relaxation in the learned potential PET-OMat", "start_angstrom": {"symbols": ["Si", "Ru", "Ru", "Ru", "Ru", "Ru", "Ru", "Ru", "Ru", "Ru", "Ru", "Ru", "Ru", "Ru", "Ru", "Ru", "Ru", "Ru", "Ru", "Ru", "Ru", "Ru", "Ru", "Ru"], "cell": [[5.402, 0.0, 0.0], [2.701, 4.678269, 0.0], [-1.3505, 0.779712, 12.771]], "positions": [[0.003421, 0.019774, -0.041994], [6.763108, 3.93215, 2.144103], [1.418645, 2.468983, 0.01512], [5.419404, 1.562538, 2.145579], [2.577028, 0.010518, 0.015327], [4.037762, 3.911565, 2.144], [4.124324, 2.24481, 0.015287], [2.706473, 1.57558, 2.136038], [2.706794, 4.69469, 4.238695], [1.356971, 3.91699, 6.362588], [1.358609, 2.362877, 4.244481], [0.007697, 1.576835, 6.362016], [5.399628, 4.692911, 4.242202], [4.05463, 3.913717, 6.367885], [4.061505, 2.350418, 4.242035], [2.704431, 1.575218, 6.348854], [2.706912, 4.698429, 8.458252], [1.354653, 3.888106, 10.574382], [1.356314, 2.355503, 8.483966], [0.027312, 1.590105, 10.574435], [5.40924, 4.693359, 8.457759], [4.058373, 3.91283, 10.603892], [4.052428, 2.352838, 8.457202], [2.683333, 1.589198, 10.571852]]}, "relaxed_by_dft_angstrom": {"symbols": ["Si", "Ru", "Ru", "Ru", "Ru", "Ru", "Ru", "Ru", "Ru", "Ru", "Ru", "Ru", "Ru", "Ru", "Ru", "Ru", "Ru", "Ru", "Ru", "Ru", "Ru", "Ru", "Ru", "Ru"], "cell": [[5.402, 0.0, 0.0], [2.701, 4.678269, 0.0], [-1.3505, 0.779712, 12.771]], "positions": [[0.002016, 0.01327, -0.031019], [6.768705, 3.936359, 2.137144], [1.401207, 2.459672, 0.01504], [5.420283, 1.555986, 2.137028], [2.585051, 0.001429, 0.012132], [4.03551, 3.912846, 2.141147], [4.128377, 2.259799, 0.01324], [2.707441, 1.575532, 2.114134], [2.708076, 4.694152, 4.240178], [1.358039, 3.917061, 6.371305], [1.359503, 2.362222, 4.238596], [0.005547, 1.575515, 6.371365], [5.399692, 4.692746, 4.232664], [4.056368, 3.914543, 6.375354], [4.06214, 2.349574, 4.233583], [2.706913, 1.573802, 6.340347], [2.707209, 4.699639, 8.454405], [1.35364, 3.896752, 10.58476], [1.355551, 2.355917, 8.499315], [0.017215, 1.594561, 10.585312], [5.410606, 4.695065, 8.462623], [4.065941, 3.915523, 10.593766], [4.049359, 2.352976, 8.462792], [2.684608, 1.585001, 10.578745]]}}, {"cell": "close-packed stack, one Si in layer 2 from a fault", "k_mesh": [13, 13, 5], "energy_eV": -136124.72534245052, "stress_GPa": [[0.9497, -0.0588, -0.0524], [-0.0588, 0.8819, 0.0302], [-0.0524, 0.0302, -4.4422]], "total_site_moment_bohr_magnetons": 0.0, "start_made_by": "relaxation in the learned potential PET-OMat", "start_angstrom": {"symbols": ["Ru", "Si", "Ru", "Ru", "Ru", "Ru", "Ru", "Ru", "Ru", "Ru", "Ru", "Ru", "Ru", "Ru", "Ru", "Ru", "Ru", "Ru", "Ru", "Ru", "Ru", "Ru", "Ru", "Ru"], "cell": [[5.402, 0.0, 0.0], [2.701, 4.678269, 0.0], [-1.3505, 0.779712, 12.771]], "positions": [[0.015558, 0.026988, 0.034153], [6.740512, 3.914138, 2.130548], [1.342406, 2.325156, 0.034153], [5.369175, 1.587034, 2.168951], [2.670742, 0.026129, 0.031457], [4.043451, 3.882112, 2.169198], [4.046698, 2.350566, 0.051121], [2.718717, 1.587606, 2.169198], [2.684025, 4.686875, 4.267261], [1.343078, 3.911502, 6.370498], [1.342059, 2.362521, 4.267261], [-0.00636, 1.571754, 6.395112], [5.402617, 4.686572, 4.269397], [4.042822, 3.913276, 6.386287], [4.045197, 2.351433, 4.278933], [2.691413, 1.572568, 6.386287], [2.691011, 4.690941, 8.488181], [1.322031, 3.923653, 10.604794], [1.342031, 2.354438, 8.488181], [-0.006186, 1.571654, 10.669517], [5.39662, 4.690035, 8.486766], [4.064428, 3.924902, 10.604579], [4.044045, 2.352098, 8.474481], [2.692148, 1.548044, 10.604579]]}, "relaxed_by_dft_angstrom": {"symbols": ["Ru", "Si", "Ru", "Ru", "Ru", "Ru", "Ru", "Ru", "Ru", "Ru", "Ru", "Ru", "Ru", "Ru", "Ru", "Ru", "Ru", "Ru", "Ru", "Ru", "Ru", "Ru", "Ru", "Ru"], "cell": [[5.402, 0.0, 0.0], [2.701, 4.678269, 0.0], [-1.3505, 0.779712, 12.771]], "positions": [[-0.003679, 0.022498, 0.043669], [6.745905, 3.911025, 2.144149], [1.336676, 2.34406, 0.043669], [5.367982, 1.587722, 2.158411], [2.683227, 0.018921, 0.037767], [4.045763, 3.881084, 2.157905], [4.050715, 2.348247, 0.041216], [2.720763, 1.586116, 2.157905], [2.683724, 4.686299, 4.258862], [1.343908, 3.911023, 6.366572], [1.342407, 2.36307, 4.258862], [-0.011186, 1.57454, 6.395691], [5.402379, 4.68671, 4.270822], [4.043143, 3.908206, 6.394921], [4.043489, 2.352419, 4.267403], [2.695965, 1.574825, 6.394921], [2.689548, 4.694351, 8.492058], [1.334577, 3.91641, 10.589059], [1.338346, 2.354001, 8.492058], [-0.000279, 1.568244, 10.685896], [5.396598, 4.690047, 8.497852], [4.054453, 3.924383, 10.603671], [4.046203, 2.350852, 8.473884], [2.68761, 1.556943, 10.603671]]}}, {"cell": "close-packed stack, one Si in layer 3 from a fault", "k_mesh": [13, 13, 5], "energy_eV": -136124.49222339573, "stress_GPa": [[0.7062, -0.0159, 0.0266], [-0.0159, 0.6879, -0.0154], [0.0266, -0.0154, -4.5961]], "total_site_moment_bohr_magnetons": 0.0, "start_made_by": "relaxation in the learned potential PET-OMat", "start_angstrom": {"symbols": ["Ru", "Ru", "Ru", "Ru", "Ru", "Ru", "Ru", "Ru", "Si", "Ru", "Ru", "Ru", "Ru", "Ru", "Ru", "Ru", "Ru", "Ru", "Ru", "Ru", "Ru", "Ru", "Ru", "Ru"], "cell": [[5.402, 0.0, 0.0], [2.701, 4.678269, 0.0], [-1.3505, 0.779712, 12.771]], "positions": [[0.009458, 0.013923, 0.047183], [6.766531, 3.920451, 2.143486], [1.338336, 2.365541, 0.006965], [5.406842, 1.565401, 2.143486], [2.705739, -0.005283, 0.011698], [4.048768, 3.919518, 2.141559], [4.075232, 2.366747, 0.011698], [2.706313, 1.575739, 2.132208], [2.702377, 4.696857, 4.249791], [1.361144, 3.918171, 6.357725], [1.380951, 2.340937, 4.235803], [0.005122, 1.569474, 6.357725], [5.405818, 4.723987, 4.236151], [4.050391, 3.918581, 6.360252], [4.030603, 2.342045, 4.236151], [2.70593, 1.57596, 6.36044], [2.705028, 4.695327, 8.440323], [1.354903, 3.903477, 10.58311], [1.355132, 2.355844, 8.462599], [0.014728, 1.582226, 10.58311], [5.408418, 4.69494, 8.457457], [4.057801, 3.914303, 10.584733], [4.057058, 2.354316, 8.457457], [2.696399, 1.581463, 10.562862]]}, "relaxed_by_dft_angstrom": {"symbols": ["Ru", "Ru", "Ru", "Ru", "Ru", "Ru", "Ru", "Ru", "Si", "Ru", "Ru", "Ru", "Ru", "Ru", "Ru", "Ru", "Ru", "Ru", "Ru", "Ru", "Ru", "Ru", "Ru", "Ru"], "cell": [[5.402, 0.0, 0.0], [2.701, 4.678269, 0.0], [-1.3505, 0.779712, 12.771]], "positions": [[0.012848, 0.011966, 0.038107], [6.773958, 3.924923, 2.141159], [1.333759, 2.368183, 0.014183], [5.406683, 1.556732, 2.141159], [2.701336, -0.00853, 0.015296], [4.043455, 3.922586, 2.135612], [4.075842, 2.372184, 0.015296], [2.706752, 1.575486, 2.134391], [2.704707, 4.695512, 4.240413], [1.366119, 3.924334, 6.357579], [1.379322, 2.341877, 4.234534], [0.002273, 1.562084, 6.357579], [5.405349, 4.721582, 4.232376], [4.043924, 3.922315, 6.360535], [4.032451, 2.343653, 4.232376], [2.707073, 1.5753, 6.366414], [2.703874, 4.695993, 8.45646], [1.351525, 3.891361, 10.582675], [1.358813, 2.353719, 8.460548], [0.023532, 1.591209, 10.582675], [5.408314, 4.699317, 8.458142], [4.063173, 3.911202, 10.593276], [4.053216, 2.352218, 8.458142], [2.690727, 1.584738, 10.555043]]}}], "run_times": ["r²SCAN lattice constants in the DFT code (2 atoms): 54 s on 16 vCPUs (Intel Xeon).", "r²SCAN equation of state in the DFT code (2 atoms): 19 s on 16 vCPUs (AMD EPYC).", "vibrations with the learned potential PET-OMat (96 atoms): 56 s on 16 vCPUs (AMD EPYC).", "search for sites, and vibrations, with the learned potential PET-OMat (96 atoms): 157 s on 16 vCPUs (AMD EPYC).", "r²SCAN relaxation, 7 runs (24 to 96 atoms): 39 to 611 s each on 16 vCPUs (AMD EPYC, Intel Xeon).", "r²SCAN relaxation (24 atoms): 171 s on 60 vCPUs (AMD EPYC).", "search for states of lower symmetry with the learned potential PET-OMat (24 atoms): 19 s on 16 vCPUs (AMD EPYC)."]}